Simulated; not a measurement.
{"formula": "MoO3", "space_group": "P2_1/m", "property": "point defect", "of": {"defect": "interstitial O"}, "method": {"name": "HSE06 supercell at one k-point, with the atoms relaxed from where r²SCAN+rVV10 left them after a search in PBEsol, and corrected for its size, with r²SCAN+rVV10's changes of energy in a larger supercell of 144 atoms", "program": "VASP 6.6.1, with our DFT code for the band gap and the permittivities, and pydefect 0.10.1 for the correction", "known_error": "This sort of defect wasn't checked systematically, but donors' levels deeper than 0.1 eV were 0.3 eV from measured ones on average, and anion vacancies' 0.5 eV; those tests had no larger supercell and no relaxation in the hybrid."}, "notes": ["Charges from +2 to −2 were calculated, in a supercell of 72 atoms whose images lie 9.6 Å apart. There, at one mean-value k-point, away from Γ, VASP relaxed 35 defect structures with PBEsol, and then, with r²SCAN+rVV10, the best at each charge that the defect held. A relaxation stops, often at its first step in the second functional, once it is predicted to gain under 4 meV more in the first or 8 meV in the second, and that gain is counted. One that runs out of steps may have up to 50 meV left. The size correction (after Kumagai and Oba) uses a static permittivity of 6 to 29 by axis.", "Each charge's spin was chosen in PBEsol, at a k-point that splits degenerate levels, so a higher one may be the true one. Only its likeliest places were calculated, so a lower one may have been missed. Only the nearest neighbours are listed, so longer bonds may be left out.", "In such a compound of Mo, HSE06's gap may be too wide as well as too narrow, and the levels' depths err with it.", "The remaining notes are on the crystal's structure and ground state.", "The gap in r²SCAN+rVV10 is typically 20 to 30% too narrow, by our tests."], "caution": "Some of these results are doubtful; see the notes after them.", "structure": {"cell": {"a": 3.906, "b": 3.677, "c": 7.076, "beta": 103.56}, "sites": [["Mo", "2e", 0.1672, 0.25, 0.2102], ["O", "2e", 0.2275, 0.25, 0.4517], ["O", "2e", 0.5961, 0.25, 0.1778], ["O", "2e", 0.9438, 0.25, 0.8674]], "relaxed_in": "r²SCAN+rVV10", "starting_structure": "a calculated one from the Materials Project"}, "values": {"host_band_gap_eV": 3.54, "stable_charges": [1, 0, -2], "transition_levels": [{"charges": "+1/0", "above_valence_band_eV": 1.83, "below_conduction_band_eV": 1.71}, {"charges": "0/-2", "above_valence_band_eV": 3.14, "below_conduction_band_eV": 0.41}], "capture_of_a_carrier": {"charge_before": 0, "captures": "hole", "zero_phonon_line_eV": 1.83, "relaxation_energy_eV": 1.32, "mean_phonon_energy_meV": 81, "huang_rhys_factor": 16.2, "classical_barrier_to_nonradiative_capture_eV": 0.05, "emission_peak_if_radiative_eV": null, "emission_width_at_300_K_eV": null}}, "ground_state": {"method": "r²SCAN+rVV10", "program": "our DFT code", "energy_above_hull_meV_per_atom": 24, "magnetic_order": "none"}, "notes_on_the_results": {"notes": ["VASP then relaxed the perfect cell and five of the defect's structures in HSE06, on the same lattice but without dispersion forces. The perfect cell's atoms moved by up to 0.05 Å, which gained 0.55 eV, and the defect's structures were given the same moves beforehand. The valence-band top is the perfect cell's highest level, moved by r²SCAN's step from its k-point to the true top. The gap of 3.54 eV is HSE06's by our DFT code on r²SCAN's structure, plus the 0.26 eV by which relaxing widened it at the cell's k-point.", "With r²SCAN+rVV10, VASP also relaxed the states that are stable or nearly so in a larger supercell, of 144 atoms whose images lie 12.2 Å apart, and corrected them likewise. That changed their energies by +0.06 eV at +2, +0.02 eV at +1, −0.02 eV at 0, +0.01 eV at −1 and +0.09 eV at −2. HSE06 wasn't run in that cell, and its energies at those charges are given the same changes.", "As the Fermi level rises through the gap, the defect's charge goes from +1 to 0, then −2. (+1/0) lies 1.83 eV above the valence-band top and 1.71 eV below the conduction-band bottom. (0/−2) lies 3.14 eV above the valence-band top and 0.41 eV below the conduction-band bottom. It takes more than one electron at once (negative U), and there the charge −1 lies 0.81 eV higher.", "Counting from the valence-band top, the study from r²SCAN+rVV10's energies, in HSE06's gap of 3.28 eV on r²SCAN's structure, has (+1/0) at 1.75 eV; (0/−2) at 2.85 eV.", "At a charge of −2, it has 2 Mo at 1.89 to 1.92 Å and 1 O at 2.19 Å. At a charge of 0, it has 1 O at 1.42 Å. At a charge of +1, with one unpaired electron and 88% of the atoms' spin on two O, it has 1 O at 1.30 Å.", "At a charge of +2 it can rearrange, but the best such structure that was found misses being stable by 0.43 eV where it comes nearest: it has 1 O at 1.24 Å.", "The defect's own relaxation in HSE06 gained 0.12 eV at +2, 0.06 eV at +1, 0.06 eV at 0, 0.01 eV at −1 and 0.05 eV at −2.", "At a charge of 0 the defect can capture a hole from the valence-band top, which frees 1.83 eV. The atoms then move, by 2.0 amu^½ Å in mass-weighted distance, and give 1.32 eV to phonons, so the emission peaks at 0.52 eV. Of that relaxation, 0.26 eV is the correction for the cell's size, mostly for the ions' polarisation beyond it. The motion and its forces are only those within the cell. By the forces that set off that motion, the phonons' mean energy is 81 meV, and so the Huang–Rhys factor is 16. That makes the band 0.77 eV wide at half its height in the cold, and 0.80 eV at 300 K. The two states' parabolas cross 0.05 eV up, which is the classical barrier to capture without light. Any error in HSE06's gap passes into these energies. Stiff modes rule the phonons' mean energy, so the Huang–Rhys factor is a lower bound. By these energies so much of what the capture frees goes to phonons that it would hardly give light, so its peak and width are only for information. In our one test, HSE06 put the emission of C in GaN 0.6 eV too low.", "The remaining notes are on the crystal's structure and ground state.", "The crystal lies 24 meV per atom above another structure of this formula, in space group P2_1/c."]}, "run_times": {"this_property": ["Our DFT code, r²SCAN single point, 2 runs (8 atoms): 6 s (90 k-points) and 10 s (384 k-points) on 4 vCPUs (AMD EPYC).", "Our DFT code, r²SCAN single point with band energies, 4 runs (8 atoms): from 7 s (90 k-points, bands at 32 k-points) to 10 s (192 k-points, bands at 4 k-points) on 4 vCPUs (AMD EPYC), summing to 33 s.", "Our DFT code, HSE06 single point with band energies (8 atoms, 90 k-points, bands at 7 k-points): 35 s on 16 vCPUs (AMD EPYC).", "Our DFT code, r²SCAN DFPT Γ-point phonons, permittivity and Born charges with their ground state (8 atoms, 90 k-points, further k-points of its own for the field's response): 23 s on 4 vCPUs (Intel Xeon 6975P-C).", "pydefect, finite-size charge corrections, 39 runs: 2 to 3 s each on 4 vCPUs, summing to 89 s.", "Its runs, timed or not, include those on the perfect crystal, and the semilocal search for the defect's structures."]}}